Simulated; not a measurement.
{"formula": "SrCuScSe3", "space_group": "P2_1/m", "property": "infrared spectrum", "method": {"name": "r²SCAN, from the harmonic vibrations at Γ and the Born charges", "program": "dft", "known_error": "In our tests of r²SCAN on 200 measured infrared and Raman lines of 41 crystals, half of the frequencies were within 1.6% and nine in ten within 7%, soft ones worst, but no intensity was compared with a measurement."}, "notes": ["By symmetry, the optical modes are 12Ag + 6Bg, seen in Raman spectra alone; and 5Au + 10Bu, seen in infrared spectra alone.", "Only a few kinds of bond are examined in naming a mode's motion, so it may also stretch others.", "The lines are at their harmonic, transverse frequencies. Stability away from Γ wasn't calculated. Intensities are areas, averaged over directions and for a mole of the formula as it's written. A relative one has the largest as 100, and is null where symmetry forbids the line. Brackets give the direction of the field that is absorbed. Only the main shares of the kinetic energy are given.", "The remaining notes are on the crystal's structure and ground state.", "r²SCAN puts Cu's and Ag's filled d levels too high, so such a compound's gap is typically 0.6 to 1.1 eV too narrow, and can close."], "caution": "The crystal's structure or ground state is in some doubt; see the notes after the results.", "values": {"infrared_active_lines": 15, "strongest_line_cm-1": 176, "its_intensity_km_per_mol": 727, "total_intensity_km_per_mol": 1948, "highest_polar_longitudinal_frequency_cm-1": 283, "lines": [{"frequency_cm-1": 55, "symmetry": "Bu (⊥ b)", "relative_intensity": 1, "raman_active": false, "kinetic_energy": "Se 46%, Cu 31%, Sr 20%"}, {"frequency_cm-1": 61, "symmetry": "Ag", "relative_intensity": null, "raman_active": true, "kinetic_energy": "Sr 45%, Se 38%"}, {"frequency_cm-1": 64, "symmetry": "Au (∥ b)", "relative_intensity": 0, "raman_active": false, "kinetic_energy": "Cu 54%, Se 35%"}, {"frequency_cm-1": 69, "symmetry": "Bg", "relative_intensity": null, "raman_active": true, "kinetic_energy": "Sr 43%, Se 40%"}, {"frequency_cm-1": 77, "symmetry": "Ag", "relative_intensity": null, "raman_active": true, "kinetic_energy": "Sr 42%, Se 35%, Cu 17%"}, {"frequency_cm-1": 82, "symmetry": "Bg", "relative_intensity": null, "raman_active": true, "kinetic_energy": "Se 60%, Cu 28%"}, {"frequency_cm-1": 98, "symmetry": "Bu (⊥ b)", "relative_intensity": 1, "raman_active": false, "kinetic_energy": "Cu 52%, Se 38%"}, {"frequency_cm-1": 104, "symmetry": "Ag", "relative_intensity": null, "raman_active": true, "kinetic_energy": "Se 39%, Cu 32%, Sr 26%"}, {"frequency_cm-1": 106, "symmetry": "Bu (⊥ b)", "relative_intensity": 11, "raman_active": false, "kinetic_energy": "Sr 60%, Se 34%"}, {"frequency_cm-1": 113, "symmetry": "Au (∥ b)", "relative_intensity": 1, "raman_active": false, "kinetic_energy": "Sr 70%"}, {"frequency_cm-1": 115, "symmetry": "Ag", "relative_intensity": null, "raman_active": true, "kinetic_energy": "Cu 86%", "motion": "stretches Cu–Se"}, {"frequency_cm-1": 115, "symmetry": "Bg", "relative_intensity": null, "raman_active": true, "kinetic_energy": "Sr 47%, Se 21%, Sc 16%"}, {"frequency_cm-1": 124, "symmetry": "Ag", "relative_intensity": null, "raman_active": true, "kinetic_energy": "Se 62%, Sr 16%"}, {"frequency_cm-1": 134, "symmetry": "Au (∥ b)", "relative_intensity": 3, "raman_active": false, "kinetic_energy": "Se 95%"}, {"frequency_cm-1": 134, "symmetry": "Bu (⊥ b)", "relative_intensity": 32, "raman_active": false, "kinetic_energy": "Sr 63%, Se 33%"}, {"frequency_cm-1": 138, "symmetry": "Au (∥ b)", "relative_intensity": 2, "raman_active": false, "kinetic_energy": "Se 73%, Cu 22%", "motion": "stretches Cu–Se"}, {"frequency_cm-1": 138, "symmetry": "Ag", "relative_intensity": null, "raman_active": true, "kinetic_energy": "Se 68%, Sr 28%"}, {"frequency_cm-1": 139, "symmetry": "Bg", "relative_intensity": null, "raman_active": true, "kinetic_energy": "Se 91%"}, {"frequency_cm-1": 156, "symmetry": "Ag", "relative_intensity": null, "raman_active": true, "kinetic_energy": "Se 65%, Sr 25%"}, {"frequency_cm-1": 156, "symmetry": "Bu (⊥ b)", "relative_intensity": 11, "raman_active": false, "kinetic_energy": "Se 72%, Cu 25%", "motion": "stretches Cu–Se"}, {"frequency_cm-1": 160, "symmetry": "Bu (⊥ b)", "relative_intensity": 11, "raman_active": false, "kinetic_energy": "Se 52%, Cu 34%", "motion": "stretches Cu–Se"}, {"frequency_cm-1": 164, "symmetry": "Ag", "relative_intensity": null, "raman_active": true, "kinetic_energy": "Se 95%"}, {"frequency_cm-1": 169, "symmetry": "Bg", "relative_intensity": null, "raman_active": true, "kinetic_energy": "Se 49%, Cu 46%", "motion": "stretches Cu–Se"}, {"frequency_cm-1": 173, "symmetry": "Ag", "relative_intensity": null, "raman_active": true, "kinetic_energy": "Se 72%, Cu 24%", "motion": "stretches Cu–Se"}, {"frequency_cm-1": 173, "symmetry": "Bu (⊥ b)", "relative_intensity": 8, "raman_active": false, "kinetic_energy": "Se 87%"}, {"frequency_cm-1": 175, "symmetry": "Bg", "relative_intensity": null, "raman_active": true, "kinetic_energy": "Sc 57%, Se 39%"}, {"frequency_cm-1": 176, "symmetry": "Au (∥ b)", "relative_intensity": 100, "raman_active": false, "kinetic_energy": "Sc 65%, Se 31%"}, {"frequency_cm-1": 188, "symmetry": "Bu (⊥ b)", "relative_intensity": 0, "raman_active": false, "kinetic_energy": "Se 84%"}, {"frequency_cm-1": 190, "symmetry": "Ag", "relative_intensity": null, "raman_active": true, "kinetic_energy": "Se 84%"}, {"frequency_cm-1": 209, "symmetry": "Bu (⊥ b)", "relative_intensity": 67, "raman_active": false, "kinetic_energy": "Sc 66%, Se 29%"}, {"frequency_cm-1": 225, "symmetry": "Ag", "relative_intensity": null, "raman_active": true, "kinetic_energy": "Sc 69%, Se 27%"}, {"frequency_cm-1": 257, "symmetry": "Ag", "relative_intensity": null, "raman_active": true, "kinetic_energy": "Sc 86%"}, {"frequency_cm-1": 264, "symmetry": "Bu (⊥ b)", "relative_intensity": 19, "raman_active": false, "kinetic_energy": "Sc 81%, Se 15%"}]}, "structure": {"cell": {"a": 8.25, "b": 3.975, "c": 8.936, "beta": 105.5}, "sites": [["Sr", "2e", 0.1986, 0.25, 0.2465], ["Cu", "2e", 0.0796, 0.25, 0.5853], ["Sc", "2e", 0.676, 0.25, 0.1618], ["Se", "2e", 0.1067, 0.25, 0.8649], ["Se", "2e", 0.5533, 0.25, 0.8432], ["Se", "2e", 0.7656, 0.25, 0.4726]], "relaxed_in": "r²SCAN", "starting_structure": "a calculated one from the Open Quantum Materials Database"}, "ground_state": {"method": "r²SCAN", "program": "dft", "energy_above_hull_meV_per_atom": 6, "magnetic_order": "none"}, "notes_on_the_results": {"notes": ["The Born charges, as means over directions and each element's atoms, are 2.82 for Sr, 0.50 for Cu, 3.74 for Sc and −2.35 for Se. A line's dipole needn't follow from the mean Born charges, since their principal values run from 2.35 to 3.59 for Sr, from 2.02 to 4.69 for Sc and from −3.06 to −1.35 for Se.", "The remaining notes are on the crystal's structure and ground state.", "The crystal lies 6 meV per atom above another structure of this formula, one from OQMD in space group Cmcm."]}, "run_times": {"this_property": ["r²SCAN DFPT Γ-point phonons, permittivity and Born charges with their ground state (12 atoms, 144 k-points, further k-points of its own for the field's response): 2.5 min on 16 vCPUs (AMD EPYC)."]}}